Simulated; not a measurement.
{"film": "Rh", "face": "Rh(111)", "precursor": "Rh(acac)(CO)2", "co_reactants": ["N2O"], "abbreviations": {"Hacac": "acetylacetone (enol), C5H8O2", "acac": "acetylacetonate, C5H7O2"}, "about": "A calculated cycle of thermal atomic layer deposition (ALD), in growth on one face of the film itself, so it says nothing of nucleation on another material. Its values are calculated, and use a measurement only where they say so. The precursor and the process may never have been tried, and volatility wasn't calculated. * marks an adsorbed species, (g) a gas and (s) a solid. Formulas show which atoms are joined, and no multiple bonds.", "caveat": "In rev-vdW-DF2's tests of this slab with Cl, CO and an adatom, a finer k-mesh than the energies' moved an energy of adsorption by up to 0.01 eV (0.6%), a wider cell (where the site was the same) by 0.04 eV (2.1%), and more held layers by 0.06 eV (3.0%), where the percentages are of those energies' mean size. The clean slab has no moment in rev-vdW-DF2, but r²SCAN+rVV10 has a magnetic state that is 3 meV an atom lower, which isn't used.", "series": ["Thermal ALD on Rh(111) with N2O, in which the metal's precursor changes", "Thermal ALD on Rh(111) from Rh(acac)(CO)2, in which the co-reactant changes", "Thermal ALD from Rh(acac)(CO)2 and N2O, in which the film or its face changes"], "conditions": "Rh(acac)(CO)2 at 10 Pa for 2 s, then N2O at 100 Pa for 10 s, each followed by 5 s in vacuum.", "method": {"slab": "The slab was cut from the crystal at rev-vdW-DF2's lattice (a = 3.811 Å), and is 6.6 Å thick, with its lowest 50% of atoms held.", "dft": "Plane-wave PAW DFT in our DFT code. Each adsorbed fragment and each step was calculated alone on a slab about 11 to 14 Å wide. Learned potentials proposed poses and paths, and rev-vdW-DF2 gave the structures and the adsorbates' harmonic vibrations. r²SCAN+rVV10, optB88-vdW and RPBE are single points on those. optB88-vdW is close kin to rev-vdW-DF2, so their agreement shows little. RPBE has no dispersion, and can leave a molecule unbound on those structures, which acts as a false barrier to its landing, so its kinetics means little for bulky precursors.", "network": "The steps were listed by rule: the loss of each ligand, the scissions of small fragments, chosen transfers of H and of ligands, and the ways to volatile products. A step outside that list may be faster. A metal complex or silane that any of our cycles doses is taken only in the pose in which it lands, even where a step makes it on the face. Some have a form that is lower by 0.2 to about 2 eV, so such a step can be far too slow. A larger ligand breaks down only by the one or two routes that a rough search with the learned potential PET-MAD found easiest, and takes H in one order. That choice matters: for one Ru precursor, adding other cycles' carbon fragments cut the growth 7 to 600 times, and the precursor's own deposition thousands of times.", "rates": "Harmonic transition-state theory, on the adsorbates' own modes less a saddle's lowest, with those under 50 cm⁻¹ raised to that, and ideal gases with their full entropy. There's no tunnelling, and equivalent paths count once. Diffusion and a molecule's landing in its adsorbed state are assumed to have no barrier. An atom joins or leaves a solid, with no barrier, as a bare adatom. On a flat face a lone one usually lies well above the solid, so the last ligand may leave more easily at a real step or island. A metal atom can also do so with one of the face's O, as at a kink, and in a further run with one halogen. Either can give etching, which may or may not be real. Where DFT's layers of a compound film's own elements, or of Al or Zn, gather into islands, atoms also pass straight between those and the solids, which can speed etching as well as growth, though a step's values are a lone adatom's. Other atoms first have to leave theirs.", "simulation": "Our own mean-field rate equations, with 15 sites a nm² and nothing fitted to measurements, ran from the clean face for up to 100 cycles. Residues can go on building up for thousands, so even a growth that isn't marked as still changing may later fall, or stop. By-products never return, one with a metal, Si or B but no C or H leaves no faster than its vapour pressure in that functional allows (where it isn't also a reactant, and the calculated solids and 100 Pa of O2 can make it up; RPBE's is often many powers of ten above the others', and can give false etching), and the face keeps its structure. In a cycle, residues stay on top and block the face, and a solid that their chemical potentials favour is only noted. The precursor was also run by itself, on the steps that all its cycles on this face share, and once more with its metal's carbides, nitrides, oxides and phosphides free to grow and one atomic layer of the film within reach. Any carbon of its own can also become graphite, with no barrier, in a third such run, and in no other. In those three its own O, and its N except on a nitride, are crowded as its other fragments are. No other solid has a surface of its own, so the model can miss the growth of an oxide that ends a real window. The cycles ended sooner only where they repeated exactly, or were very slow to integrate. Any others are marked as still changing if their deposit varied by over 5% plus 0.005 atoms a nm² in the last 30, unless they swing. A swing's mean can depend on the time steps. Bare foreign adatoms that are under 1e-20 a site name no solid, unless the face also holds islands of them, or bare carbon chains.", "crowding": "A fragment's binding weakens as in DFT's layers of it, or of one with the same two or more atoms other than H, and steeply beyond the densest, which a small cell can make too sharp for a large ligand. Any other, and NH3, is raised by the layer's spreading pressure times its van der Waals footprint, and if it's volatile by at most its binding. Any attraction in DFT's layers is left out, unless single atoms gather into islands. A gas with a calculated vapour pressure counts as volatile above 1e-4 Pa, a sharp switch that can itself start or stop the growth. Only this cycle's own layers lend their curves, so another cycle on this face may crowd the same fragment differently. A molecule that may lie on top of the layer takes almost no room, so one that evaporates slowly can pile up past a layer. A metal complex's saddle is raised as its reactants are, and any other by the mean of its two sides. There are no hydrogen bonds between unlike species, so NH3 and H2O are hindered too much. In 5678 of our rev-vdW-DF2 calculations of a fragment or a saddle in a layer of another, made after this rule was chosen, the mean rise was 0.52 eV, and 0.80 eV by this rule, whose mean error was 0.50 eV (77% of the rises' mean size). 40% of those layers were of O, CO, Cl or F, and 75% on pure metals. A full layer can jam, since a step's products need their whole size in it, which can give a false lack of growth. Growth can be very sensitive to those sizes: making one residue 7% smaller cut one cycle's a hundredfold, and giving fragments that differ only in H their own sizes, in place of one, moved some onsets by over 200 K, in several functionals alike. The model also assumes that H crowds only H, that bare metal atoms crowd only each other, that a co-reactant's own O, N, halogen, Si, B, Al or Zn species crowd only each other (but for O beside a halide or oxide precursor), and that all the rest crowd each other. In DFT's layers those groups do crowd each other. The assumption stands in for a real layer's defects and for reactions on top of it, so the groups' amounts can add up to more than a real face holds. One further run has a single group. Where a layer was calculated in two cells, and its lone fragment binds more strongly in the wider one than in the narrower, that gain is left out, as is any smaller repulsion."}, "checks_against_measurements": ["This model missed our pass mark against published processes (70% of each outcome right, and temperatures within 50 K, better than guessing their median and 75% in order). So did an earlier version, whose cases guided its changes. It ran at its own doses, on flat faces, and is fitted to no case, but wasn't built blind to any. Growth counted, self-limited or not, at any temperature that the paper tried, unless one foreign solid stayed favoured. The figures are rev-vdW-DF2's. Its new cases are too few for a pass. Of 6 processes that grew the metal, it grew it in 3, but all of those are just old cases with one more dose. In 6 that grew an oxide or a nitride, it grew no metal, but nothing else either. For 7 precursors, its temperatures of decomposition were a mean 219 K from the published ones (42% of the absolute temperature; +162 K with its sign), or 120 K (23%; +40 K) if their carbon can become graphite, against 85 K for guessing their median. Many of the published ones are only upper bounds, and one is disputed. On the old cases, which are no test of the changes, it grew the metal in 19 of the 24 that did (RPBE in 4, and rev-vdW-DF2 in 2 if every adsorbate crowds every other), and wrongly in 3 of the 11 that didn't. It was off by 78 K (16%; +58 K) in 18 lowest reported temperatures of growth, against 47 K for guessing, and by 267 K (50%; +255 K) in 8 of decomposition, or 126 K (24%; +37 K) with graphite, against 86 K. Temperatures outside 50 to 650 °C count as those ends, and without graphite 9 of the 15 precursors didn't decompose below 650 °C. Most of the processes that grew the metal burn the ligands of Ru, Rh or Ir, and none confirms the model's growth from a chloride, or of a silicide or an aluminide.", "Against the tabulated enthalpies of 26 whole reactions of 12 precursors (halides, carbonyls and RuO₄), for each molecule of precursor, the mean absolute error was 1.57 eV (47% of the mean size) in rev-vdW-DF2, 1.59 (47%) in r²SCAN+rVV10, 1.94 (57%) in optB88-vdW and 1.76 (52%) in RPBE. Every one was too far uphill in every method, so the methods' spread doesn't show this error. VASP repeated three of them in all but RPBE, and was a further 0.05 to 0.36 eV uphill (2% to 13% of the error). In rev-vdW-DF2, 93 differences between them of over 0.3 eV (5.1 on average) were 15% off, and 95% had the right sign. So rev-vdW-DF2 missed our pass mark (0.5 eV and 15%). For 3 that burn two precursors' ligands, the mean absolute error was 5.53 eV (8.9% of the mean size) in rev-vdW-DF2, 4.46 (7.1%) in r²SCAN+rVV10, 5.67 (9.1%) in optB88-vdW and 4.88 (7.8%) in RPBE. So rev-vdW-DF2 missed our pass mark (the same).", "Against 15 barriers of small molecules on Ru, Rh, Ir and NiAl, derived from measurements (three are those of functionals that match molecular beams, one of them RPBE), the mean absolute error was 0.41 eV (46% of the mean size) in rev-vdW-DF2, 0.50 (55%) in r²SCAN+rVV10, 0.35 (39%) in optB88-vdW and 0.16 (18%) in RPBE. On average rev-vdW-DF2 put the 7 from the gas 0.56 eV (77%) too low, the 5 splittings on the surface 0.29 eV (31%) too low and the 3 recombinations 0.28 eV (22%) too high. In rev-vdW-DF2, 29 differences between them of over 0.2 eV (0.87 on average) were 58% off, and 86% had the right sign. So rev-vdW-DF2 missed our pass mark (0.2 eV and 25%, with differences under 50% off and 85% right in sign). RPBE met it. Trends between faces are barely tested. No measured case had a halogen, a precursor or a large ligand, or was on Mo or a silicide.", "Against 9 binding energies of H, O and small molecules on Ru, Rh and Ir, derived from measurements, the mean absolute error was 0.33 eV (29% of the mean size) in rev-vdW-DF2, 0.49 (43%) in r²SCAN+rVV10, 0.33 (29%) in optB88-vdW and 0.29 (25%) in RPBE. In rev-vdW-DF2, all of them were too strong. RPBE's error is mostly that of NH₃ and two alkanes, which it binds too weakly or not at all. In rev-vdW-DF2, 7 differences between them of over 0.2 eV (0.61 on average) were 25% off, and 100% had the right sign. So rev-vdW-DF2 missed our pass mark (0.2 eV and 25%, with differences under 50% off and 85% right in sign). Trends between faces are barely tested. No measured case had a halogen, a precursor or a large ligand, or was on Mo or a compound."], "this_network": {"fragments": 74, "steps": {"with a saddle": 137, "with an estimated top": 1, "left out for want of a value": 1}, "layers": 17, "left_out": ["CH2* + O* → CH* + OH*"]}, "how_steps_are_given": "Each functional's list is the reaction energy and the barrier (electronic, in eV), and log10 of the rate constant per second at 200, 300 and 400 °C. All are for the bare face, and count from reactants that lie apart, so crowding changes them. A rate is the constant times each reactant's coverage, and a landing's is for one site at its dose's pressure. The bonds and the prefactor are rev-vdW-DF2's, and the prefactor goes with the electronic barrier at 300 °C. The lists of fastest steps rank only scissions, chosen transfers and desorption, and not additions or most other reverse steps, which may be faster.", "cycle": {"simulation": "rev-vdW-DF2's at 275 °C", "outcome": "self-limited growth", "its last cycle's balance for each Rh atom, to two figures, without traces but with side reactions, which an endless supply of gas can make huge": "Rh(acac)(CO)2(g) + 6.1 N2O(g) → Rh(s) + 0.11 CH2CO(g) + 3.2 CO2(g) + 0.2 C2H2(g) + 0.086 HCN(g) + 3.1 CO(g) + 2.7 H2(g) + 6 N2(g) + 0.48 H2O(g)", "route": "One closed route along that cycle's net flows, for one unit of Rh. Others run beside it, so its net reaction needn't be the balance.", "net": {"reaction": "Rh(acac)(CO)2(g) + 3 N2O(g) → Rh(s) + 7 CO(g) + 7/2 H2(g) + 3 N2(g)", "electronic energy, and free energy at 200, 300 and 400 °C with each gas at 1 bar, in eV": {"rev-vdW-DF2": [1.42, -6.34, -7.7, -9.07], "r²SCAN+rVV10": [1.83, -5.94, -7.3, -8.67], "optB88-vdW": [0.83, -6.94, -8.3, -9.67], "RPBE": [0.36, -7.41, -8.77, -10.13]}, "agreement": "The functionals agree on the sign at 300 °C, where they differ by up to 1.47 eV, or 18% of its mean size.", "by_other_methods": {"about": "Enthalpy at 298 K, partly from measurement. The gases and the solid's free atoms are in each method, in Gaussians, with rev-vdW-DF2's vibrations. The atoms condense by their elements' measured enthalpies of sublimation (CRC Handbook, 2000), and a compound forms from its elements in rev-vdW-DF2. It has no spin–orbit coupling, whose lowering of a heavy atom would put deposition further downhill. No rate or simulation uses it. Against the tabulated enthalpies of 12 reductions of gaseous halides and oxides by H₂, the mean absolute error was 0.46 eV (20% of the mean size) in ωB97M-V, 0.55 (23%) in ωB97M(2) and 0.35 (15%) in CCSD(T). So ωB97M-V missed our pass mark (0.5 eV and 15%). On the 26 reactions by which the slabs' methods were checked, the mean absolute error was 0.72 eV (21% of the mean size) in ωB97M-V, 0.85 (25%) in ωB97M(2) and 0.32 (9.4%) in CCSD(T). On the 3 that burn ligands, the mean absolute error was 1.68 eV (2.7% of the mean size) in ωB97M-V, 1.68 (2.7%) in ωB97M(2) and 0.32 (2.1%) in CCSD(T) (on the 1 that gave a value). No scored case had Rh or Ir.", "enthalpy_at_25_°C_eV": {"CCSD(T)": -4.18, "ωB97M-V": -4.18, "ωB97M(2)": -3.6}}}, "doses": [{"dose": "Rh(acac)(CO)2", "sum": "Rh(acac)(CO)2(g) + 3 O* → Rh(s) + 7 CO(g) + 7/2 H2(g)", "steps": [{"step": "Rh(acac)(CO)2(g) → Rh(acac)(CO)2*", "rev-vdW-DF2": [-3.27, 0.0, 3.7, 3.7, 3.6], "r²SCAN+rVV10": [-3.95, 0.0, 3.7, 3.7, 3.6], "optB88-vdW": [-3.27, 0.0, 3.7, 3.7, 3.6], "RPBE": [-0.67, 0.0, 3.7, 3.1, 2.4]}, {"step": "Rh(acac)(CO)2* → Rh(CH3C(O)CHC(CH2)O)(CO)2* + H*", "rev-vdW-DF2": [-0.44, 0.35, 10.5, 10.9, 11.2], "r²SCAN+rVV10": [-0.55, 0.33, 10.7, 11.1, 11.4], "optB88-vdW": [-0.37, 0.43, 9.6, 10.2, 10.6], "RPBE": [-0.31, 0.42, 9.7, 10.3, 10.7], "bonds_at_the_saddle": "C–H 1.41 Å", "log10_prefactor": 14.0}, {"step": "Rh(CH3C(O)CHC(CH2)O)(CO)2* → Rh(CO)2* + CH3C(O)CHC(CH2)O*", "note": "Its top is the highest of several saddles.", "rev-vdW-DF2": [0.36, 1.0, 3.4, 5.2, 6.5], "r²SCAN+rVV10": [0.27, 1.09, 2.4, 4.4, 5.8], "optB88-vdW": [0.47, 1.01, 3.3, 5.2, 6.5], "RPBE": [0.46, 0.9, 4.5, 6.1, 7.3], "bonds_at_the_saddle": "Rh–O 2.11 Å", "log10_prefactor": 14.0}, {"step": "CH3C(O)CHC(CH2)O* → CH2C(O)CHC(CH2)O* + H*", "rev-vdW-DF2": [-0.4, 0.26, 10.7, 10.9, 11.1], "r²SCAN+rVV10": [-0.52, 0.2, 11.3, 11.4, 11.6], "optB88-vdW": [-0.29, 0.39, 9.3, 9.8, 10.2], "RPBE": [-0.12, 0.52, 7.9, 8.7, 9.2], "bonds_at_the_saddle": "C–H 1.44 Å", "log10_prefactor": 13.2}, {"step": "CH2C(O)CHC(CH2)O* → CH2C(O)CHC(CH)O* + H*", "rev-vdW-DF2": [0.54, 1.13, 3.2, 5.1, 6.4], "r²SCAN+rVV10": [0.63, 1.24, 2.0, 4.1, 5.5], "optB88-vdW": [0.62, 1.2, 2.4, 4.4, 5.8], "RPBE": [0.38, 0.99, 4.7, 6.3, 7.4], "bonds_at_the_saddle": "C–H 1.58 Å", "log10_prefactor": 15.0}, {"step": "CH2C(O)CHC(CH)O* → CH2C(O)CHCO* + CH*", "rev-vdW-DF2": [-0.68, 0.52, 7.8, 8.7, 9.4], "r²SCAN+rVV10": [-0.86, 0.52, 7.8, 8.7, 9.4], "optB88-vdW": [-0.59, 0.6, 7.0, 8.1, 8.8], "RPBE": [-0.45, 0.65, 6.4, 7.6, 8.4], "bonds_at_the_saddle": "C–C 1.82 Å", "log10_prefactor": 13.3}, {"step": "CH2C(O)CHCO* → CH2C(CH)O* + CO*", "rev-vdW-DF2": [-0.26, 0.82, 5.4, 6.9, 7.9], "r²SCAN+rVV10": [-0.28, 0.91, 4.4, 6.1, 7.3], "optB88-vdW": [-0.23, 0.81, 5.5, 7.0, 8.0], "RPBE": [-0.44, 0.6, 7.7, 8.8, 9.6], "bonds_at_the_saddle": "C–C 1.83 Å", "log10_prefactor": 14.1}, {"step": "CH2C(CH)O* → CH2C(C)O* + H*", "rev-vdW-DF2": [-0.1, 0.45, 10.3, 10.9, 11.4], "r²SCAN+rVV10": [-0.17, 0.56, 9.1, 10.0, 10.6], "optB88-vdW": [-0.02, 0.47, 10.1, 10.8, 11.3], "RPBE": [-0.04, 0.23, 12.6, 12.9, 13.1], "bonds_at_the_saddle": "C–H 1.55 Å", "log10_prefactor": 14.9}, {"step": "Rh(CO)2* → Rh(CO)* + CO*", "rev-vdW-DF2": [0.16, 0.29, 10.0, 10.6, 11.0], "r²SCAN+rVV10": [0.25, 0.35, 9.4, 10.1, 10.5], "optB88-vdW": [0.13, 0.24, 10.6, 11.0, 11.4], "RPBE": [0.0, 0.12, 11.8, 12.0, 12.2], "bonds_at_the_saddle": "Rh–O 3.14 Å", "log10_prefactor": 13.1}, {"step": "CH2C(C)O* → CH2CO* + C*", "rev-vdW-DF2": [-0.29, 0.55, 8.4, 9.3, 10.0], "r²SCAN+rVV10": [-0.39, 0.65, 7.3, 8.5, 9.3], "optB88-vdW": [-0.27, 0.54, 8.5, 9.4, 10.1], "RPBE": [-0.27, 0.39, 10.1, 10.8, 11.2], "bonds_at_the_saddle": "C–C 1.99 Å", "log10_prefactor": 14.2}, {"step": "CH2CO* → CHCO* + H*", "rev-vdW-DF2": [-0.17, 0.5, 9.6, 10.3, 10.8], "r²SCAN+rVV10": [-0.14, 0.56, 8.9, 9.7, 10.3], "optB88-vdW": [-0.12, 0.55, 9.0, 9.8, 10.4], "RPBE": [-0.26, 0.4, 10.6, 11.2, 11.6], "bonds_at_the_saddle": "C–H 1.54 Å", "log10_prefactor": 14.7}, {"step": "Rh(CO)* → Rh* + CO*", "rev-vdW-DF2": [0.14, 0.35, 9.2, 9.9, 10.3], "r²SCAN+rVV10": [0.17, 0.31, 9.6, 10.2, 10.6], "optB88-vdW": [0.18, 0.34, 9.3, 9.9, 10.4], "RPBE": [0.25, 0.42, 8.5, 9.3, 9.8], "bonds_at_the_saddle": "Rh–C 2.54 Å", "log10_prefactor": 12.9}, {"step": "Rh* → Rh(s)", "reaction_energy_eV": {"rev-vdW-DF2": -1.55, "r²SCAN+rVV10": -1.62, "optB88-vdW": -1.47, "RPBE": -1.36}}, {"step": "CHCO* → CO* + CH*", "times": "4", "rev-vdW-DF2": [-1.19, 0.24, 11.0, 11.4, 11.7], "r²SCAN+rVV10": [-1.33, 0.2, 11.4, 11.8, 12.0], "optB88-vdW": [-1.13, 0.32, 10.1, 10.7, 11.0], "RPBE": [-1.11, 0.31, 10.2, 10.8, 11.1], "bonds_at_the_saddle": "C–C 1.59 Å", "log10_prefactor": 13.5}, {"step": "CO* → CO(g)", "times": "7", "rev-vdW-DF2": [2.1, 2.1, -5.7, -1.9, 0.7], "r²SCAN+rVV10": [2.3, 2.3, -7.8, -3.7, -0.8], "optB88-vdW": [2.0, 2.0, -4.6, -1.0, 1.5], "RPBE": [1.58, 1.58, -0.2, 2.7, 4.6], "log10_prefactor": 16.6}, {"step": "2 CH* → C2H2*", "times": "3", "rev-vdW-DF2": [0.46, 1.14, 0.6, 2.8, 4.3], "r²SCAN+rVV10": [0.57, 1.21, -0.1, 2.1, 3.7], "optB88-vdW": [0.4, 1.13, 0.7, 2.9, 4.4], "RPBE": [0.4, 1.13, 0.8, 2.9, 4.4], "bonds_at_the_saddle": "C–C 2.31 Å", "log10_prefactor": 12.8}, {"step": "C2H2* → CHC* + H*", "times": "3", "rev-vdW-DF2": [0.27, 0.97, 4.6, 6.2, 7.3], "r²SCAN+rVV10": [0.17, 0.93, 5.1, 6.6, 7.7], "optB88-vdW": [0.4, 1.09, 3.3, 5.1, 6.4], "RPBE": [0.39, 1.09, 3.3, 5.1, 6.4], "bonds_at_the_saddle": "C–H 1.61 Å", "log10_prefactor": 14.7}, {"step": "CHC* + O* → CHCO*", "times": "3", "rev-vdW-DF2": [-0.22, 1.61, -4.2, -1.2, 0.9], "r²SCAN+rVV10": [-0.03, 1.78, -6.0, -2.7, -0.3], "optB88-vdW": [-0.32, 1.57, -3.7, -0.8, 1.3], "RPBE": [-0.56, 1.57, -3.8, -0.9, 1.2], "bonds_at_the_saddle": "C–O 1.90 Å", "log10_prefactor": 13.0}, {"step": "C* + H* → CH*", "rev-vdW-DF2": [-0.28, 0.74, 5.5, 6.9, 7.8], "r²SCAN+rVV10": [-0.17, 0.82, 4.7, 6.2, 7.3], "optB88-vdW": [-0.35, 0.74, 5.5, 6.9, 7.9], "RPBE": [-0.37, 0.73, 5.6, 7.0, 8.0], "bonds_at_the_saddle": "C–H 1.61 Å", "log10_prefactor": 13.4}, {"step": "2 H* → H2*, with no saddle by assumption", "times": "7/2", "note": "Many starts of H2* fell apart as they relaxed on the learned potential PET-MAD, so the simulation lets it split and rejoin with no saddle, beside any path that has one. DFT didn't test that.", "reaction_energy_eV": {"rev-vdW-DF2": 0.57, "r²SCAN+rVV10": 0.62, "optB88-vdW": 0.53, "RPBE": 0.53}}, {"step": "H2* → H2(g)", "times": "7/2", "rev-vdW-DF2": [0.47, 0.47, 9.4, 10.2, 10.7], "r²SCAN+rVV10": [0.65, 0.65, 7.4, 8.6, 9.3], "optB88-vdW": [0.39, 0.39, 10.3, 10.9, 11.3], "RPBE": [0.22, 0.22, 12.0, 12.3, 12.6], "log10_prefactor": 14.3}]}, {"dose": "N2O", "sum": "3 N2O(g) → 3 N2(g) + 3 O*", "steps": [{"step": "N2O(g) → N2O*", "times": "3", "rev-vdW-DF2": [-0.6, 0.0, 5.1, 5.0, 5.0], "r²SCAN+rVV10": [-0.79, 0.0, 5.1, 5.0, 5.0], "optB88-vdW": [-0.57, 0.0, 5.1, 5.0, 5.0], "RPBE": [0.22, 0.22, -0.8, -0.3, 0.1]}, {"step": "N2O* → N2* + O*", "times": "3", "rev-vdW-DF2": [-2.52, 0.21, 11.7, 12.1, 12.3], "r²SCAN+rVV10": [-2.7, 0.24, 11.3, 11.8, 12.1], "optB88-vdW": [-2.65, 0.1, 12.8, 13.0, 13.1], "RPBE": [-2.58, 0.17, 12.1, 12.4, 12.6], "bonds_at_the_saddle": "N–O 1.54 Å", "log10_prefactor": 13.9}, {"step": "N2* → N2(g)", "times": "3", "rev-vdW-DF2": [0.64, 0.64, 9.1, 10.1, 10.8], "r²SCAN+rVV10": [0.76, 0.76, 7.8, 9.0, 9.9], "optB88-vdW": [0.63, 0.63, 9.2, 10.2, 10.9], "RPBE": [0.21, 0.21, 13.0, 13.1, 13.1], "log10_prefactor": 15.7}]}]}, "competing_reactions": {"fastest_steps_of_each_reactant_and_ligand": {"Rh(acac)(CO)2*": [{"step": "Rh(acac)(CO)2* → Rh(acac)(CO)* + CO*", "rev-vdW-DF2": [-0.12, 0.24, 10.6, 11.0, 11.3], "r²SCAN+rVV10": [-0.1, 0.23, 10.6, 11.1, 11.4], "optB88-vdW": [-0.08, 0.25, 10.5, 10.9, 11.3], "RPBE": [-0.17, 0.24, 10.6, 11.0, 11.3], "bonds_at_the_saddle": "Rh–C 2.66 Å", "log10_prefactor": 13.1}, {"step": "Rh(acac)(CO)2* → Rh(CH3C(O)CHC(CH2)O)(CO)2* + H*", "values": "as above"}, {"step": "Rh(acac)(CO)2* + O* → Rh(CH3C(O)CHC(CH2)O)(CO)2* + OH*", "rev-vdW-DF2": [-0.15, 0.93, 4.0, 5.5, 6.6], "r²SCAN+rVV10": [-0.26, 0.97, 3.5, 5.1, 6.2], "optB88-vdW": [-0.11, 0.93, 3.9, 5.4, 6.5], "RPBE": [-0.01, 0.96, 3.6, 5.2, 6.3], "bonds_at_the_saddle": "C–H 1.48 Å, H–O 1.14 Å", "log10_prefactor": 13.6}, {"step": "Rh(acac)(CO)2* → Rh(acac)(CO)2(g)", "rev-vdW-DF2": [3.27, 3.27, -15.3, -9.2, -5.0], "r²SCAN+rVV10": [3.95, 3.95, -22.5, -15.2, -10.1], "optB88-vdW": [3.27, 3.27, -15.3, -9.3, -5.0], "RPBE": [0.67, 0.67, 12.4, 13.1, 13.1], "log10_prefactor": 19.5}], "N2O*": [{"step": "N2O* → N2* + O*", "values": "as above"}, {"step": "N2O* → N2O(g)", "rev-vdW-DF2": [0.6, 0.6, 10.1, 11.2, 11.9], "r²SCAN+rVV10": [0.79, 0.79, 8.1, 9.5, 10.5], "optB88-vdW": [0.57, 0.57, 10.4, 11.4, 12.1], "RPBE": [-0.22, 0.0, 13.0, 13.1, 13.1], "log10_prefactor": 16.5}, {"step": "N2O* → NO* + N*", "rev-vdW-DF2": [-1.91, 0.2, 10.8, 11.1, 11.3], "r²SCAN+rVV10": [-2.05, 0.16, 11.2, 11.4, 11.6], "optB88-vdW": [-1.86, 0.19, 10.8, 11.1, 11.3], "RPBE": [-1.74, 0.37, 8.9, 9.6, 10.0], "bonds_at_the_saddle": "N–N 1.62 Å", "log10_prefactor": 12.8}], "acac*": [{"step": "acac* → CH3C(O)CHC(CH2)O* + H*", "rev-vdW-DF2": [-0.29, 0.39, 10.5, 11.1, 11.4], "r²SCAN+rVV10": [-0.41, 0.32, 11.2, 11.6, 11.9], "optB88-vdW": [-0.25, 0.46, 9.8, 10.4, 10.9], "RPBE": [-0.26, 0.43, 10.1, 10.7, 11.2], "bonds_at_the_saddle": "C–H 1.42 Å", "log10_prefactor": 14.5}, {"step": "acac* + O* → CH3C(O)CHC(CH2)O* + OH*", "rev-vdW-DF2": [0.0, 1.11, 3.2, 5.0, 6.3], "r²SCAN+rVV10": [-0.12, 1.1, 3.3, 5.1, 6.4], "optB88-vdW": [0.01, 1.17, 2.5, 4.4, 5.8], "RPBE": [0.04, 1.17, 2.6, 4.5, 5.9], "bonds_at_the_saddle": "C–H 1.43 Å, H–O 1.35 Å", "log10_prefactor": 14.8}], "CO*": [{"step": "CO* → CO(g)", "values": "as above"}, {"step": "CO* → C* + O*", "rev-vdW-DF2": [0.96, 2.8, -16.9, -11.8, -8.2], "r²SCAN+rVV10": [0.79, 2.83, -17.2, -12.1, -8.4], "optB88-vdW": [1.0, 2.84, -17.4, -12.2, -8.5], "RPBE": [1.24, 3.04, -19.5, -13.9, -10.0], "bonds_at_the_saddle": "C–O 1.86 Å", "log10_prefactor": 12.8}]}, "the_precursor_alone": {"about": "One dose and purge of the precursor on the clean face at 400 °C, in rev-vdW-DF2's simulation.", "gases_given_off_less_taken_up_per_nm2": {"CO(g)": 180, "H2(g)": 93, "C2H2(g)": 57, "Rh(acac)(CO)2(g)": -51, "CH2CO(g)": 30}, "left_on_each_nm2": {"C2*": 4.8, "C*": 1.1, "CHC*": 0.07}, "one_of_its_routes": "Rh(acac)(CO)2(g) → Rh(s) + CH2CO(g) + C2H2(g) + 3 CO(g) + 3/2 H2(g)", "steps": [{"step": "Rh(acac)(CO)2(g) → Rh(acac)(CO)2*", "values": "as above"}, {"step": "Rh(acac)(CO)2* → Rh(CH3C(O)CHC(CH2)O)(CO)2* + H*", "values": "as above"}, {"step": "Rh(CH3C(O)CHC(CH2)O)(CO)2* → Rh(CO)2* + CH3C(O)CHC(CH2)O*", "values": "as above"}, {"step": "CH3C(O)CHC(CH2)O* → CH2C(O)CHC(CH2)O* + H*", "values": "as above"}, {"step": "CH2C(O)CHC(CH2)O* → CH2C(O)CHC(CH)O* + H*", "values": "as above"}, {"step": "CH2C(O)CHC(CH)O* → CH2C(O)CHCO* + CH*", "values": "as above"}, {"step": "CH2C(O)CHCO* → CH2C(CH)O* + CO*", "values": "as above"}, {"step": "CH2C(CH)O* → CH2C(C)O* + H*", "values": "as above"}, {"step": "Rh(CO)2* → Rh(CO)* + CO*", "values": "as above"}, {"step": "CH2C(C)O* → CH2CO* + C*", "values": "as above"}, {"step": "CH2CO* → CH2CO(g)", "rev-vdW-DF2": [1.78, 1.78, -0.5, 2.7, 4.9], "r²SCAN+rVV10": [2.08, 2.08, -3.7, 0.0, 2.6], "optB88-vdW": [1.71, 1.71, 0.2, 3.3, 5.4], "RPBE": [0.81, 0.81, 9.8, 11.2, 12.1], "log10_prefactor": 18.3}, {"step": "Rh(CO)* → Rh* + CO*", "values": "as above"}, {"step": "CO* → CO(g)", "times": "3", "values": "as above"}, {"step": "C* + H* → CH*", "values": "as above"}, {"step": "2 CH* → C2H2*", "values": "as above"}, {"step": "C2H2* → C2H2(g)", "rev-vdW-DF2": [2.86, 2.86, -13.0, -7.8, -4.2], "r²SCAN+rVV10": [3.15, 3.15, -16.1, -10.4, -6.4], "optB88-vdW": [2.71, 2.71, -11.5, -6.6, -3.1], "RPBE": [2.1, 2.1, -5.0, -1.2, 1.5], "log10_prefactor": 17.3}, {"step": "2 H* → H2*", "times": "3/2", "rev-vdW-DF2": [0.57, 0.59, 7.6, 8.9, 9.8], "r²SCAN+rVV10": [0.62, 0.63, 7.1, 8.5, 9.4], "optB88-vdW": [0.53, 0.57, 8.1, 9.3, 10.1], "RPBE": [0.53, 0.55, 8.1, 9.3, 10.1], "bonds_at_the_saddle": "H–H 1.17 Å", "log10_prefactor": 14.1}, {"step": "H2* → H2(g)", "times": "3/2", "values": "as above"}, {"step": "Rh* → Rh(s)", "values": "as above"}]}, "by_thermodynamics": {"about": "Each reactant's most favourable overall reaction by itself or with the film, whatever its rate, among the calculated solids and this network's gases, by rev-vdW-DF2's free energy at 300 °C.", "Rh(acac)(CO)2": {"reaction": "Rh(acac)(CO)2(g) → Rh(s) + 13/4 C(s) + 2 CO2(g) + 7/4 CH4(g)", "electronic energy, and free energy at 200, 300 and 400 °C with each gas at 1 bar, in eV": {"rev-vdW-DF2": [-2.56, -4.16, -4.47, -4.76], "r²SCAN+rVV10": [-2.56, -4.16, -4.46, -4.75], "optB88-vdW": [-2.48, -4.07, -4.38, -4.67], "RPBE": [-2.2, -3.8, -4.1, -4.4]}, "agreement": "The functionals agree on the sign at 300 °C, where they differ by up to 0.37 eV, or 9% of its mean size."}, "N2O": {"reaction": "1/2 Rh(s) + N2O(g) → 1/2 RhO2(s) + N2(g)", "electronic energy, and free energy at 200, 300 and 400 °C with each gas at 1 bar, in eV": {"rev-vdW-DF2": [-1.69, -1.63, -1.61, -1.59], "r²SCAN+rVV10": [-1.93, -1.86, -1.84, -1.83], "optB88-vdW": [-1.89, -1.82, -1.8, -1.79], "RPBE": [-1.31, -1.25, -1.23, -1.21]}, "agreement": "The functionals agree on the sign at 300 °C, where they differ by up to 0.61 eV, or 38% of its mean size."}}, "decomposition_in_the_gas": {"method": "Single points in Gaussian bases in our DFT code, on PBE0-D3(BJ) structures, for the single steps that a search with the learned potential OrbMol-v2 found likeliest. Saddles have transition-state theory's rates, and bonds that break without one a ceiling, from rejoining at every collision. The rates are for 10 Pa of the vapour in 100 Pa of N2, and are forward ones alone, so less is lost where the products rejoin. Surfaces, chains and routes of several steps aren't counted, and can be far faster. Against 5 measured rates of silanes' and aluminium alkyls' eliminations at high pressure, the rates were off by a mean factor of 18.1 in ωB97M-V, 19.8 in PBE0-D3(BJ) and 86.0 in r²SCAN-D4. As free-energy barriers, in ωB97M-V, 8 differences between them of over 0.2 eV (0.68 on average) were 29% off, and 100% had the right sign. So ωB97M-V missed our pass mark (tenfold, with differences under 50% off and 85% right in sign). No transition metal's rate was checked, nor the slowing at low pressure. These rates aren't in the simulation.", "Rh(acac)(CO)2": {"no_result": "It isn't given here."}, "N2O": {"fastest_at_400_°C": "N2O → N2 + O", "doubts": ["Some of these results are doubtful; see the notes after them."], "log10 of a ceiling on the calculated channels' forward rate per second at 200, 300 and 400 °C": {"ωB97M-V": [-8.2, -5.2, -3.2], "PBE0-D3(BJ)": [-12.3, -8.5, -5.9], "r²SCAN-D4": [-14.2, -10.2, -7.3], "ωB97M(2)": [-8.5, -5.5, -3.4], "CCSD(T)": [-7.4, -4.6, -2.6]}, "notes_on_the_results": {"doubts": ["The fastest channel, N2O → N2 + O, needs a change of spin, so its real rate may be lower by many powers of ten."]}}}}, "simulated_growth": {"about": "Simulated every 25 °C. Growth is the metal's atoms a nm² in the last cycle, and counts from 0.15. It's unlimited, as in chemical vapour deposition, if it's over 30 or if a dose of the precursor by itself still deposits over a quarter as much after 200 to 1,900 s of it, on the shared steps, which lack any traps or routes that this cycle's add. That deposit may then still be changing, by tenfold or more. What one reactant deposits otherwise is named at about that share, and etching is a net loss of the metal. Such rates assume an endless supply of gas. Self-limited growth needn't be saturated, since the cycle may clear the residues that stop a reactant by itself. A window is where growth is self-limited, the metal's share of the deposit is within 9 at.% of the film's, the precursor doesn't go on depositing with its residues, and no foreign solid is named. One is named only if it's favoured at the end of every dose (in unlimited growth, of the precursor's), among the elements and the incomplete set of compounds, nearly all binary, that were calculated. The face also has to hold over one atom a nm² of each of its foreign elements, even if only in whole ligands, so a solid may be favoured within a window too. Of several, the one that gains most for each of its atoms is named, though another may be more stable. All four functionals put every checked deposition from a halide, a carbonyl or RuO4 too far uphill, by about half of its enthalpy's mean size, so a lack of growth, or etching, may be false even where they agree.", "doubt": "The precursor's carbon has no sink in the model's main runs, so any that stays shuts the face, and limits the growth by assumption. A lack of deposition by the precursor alone, or a window's upper end, is therefore no sign that it's stable. In the other limit, if its carbon can also become graphite with no barrier, which may be too easy, the precursor alone first goes on depositing at 150 °C in rev-vdW-DF2. Only bare C atoms and chains become graphite, so any other fragments can jam the face, and delay that by over 100 K.", "rev-vdW-DF2": {"outcomes": {"50 to 125 °C": "no growth of Rh, with solid C favoured", "150 to 250 °C": "self-limited growth, with solid C favoured", "300 to 650 °C": "unlimited growth, with solid C favoured"}, "°C": [100, 150, 200, 250, 300, 350, 400], "Rh in a cycle": [0, 0.17, 0.91, 4.0, 6.5, 17, 52], "Rh from the precursor alone, with no sink for its carbon": [0.0079, 0, 0.009, 0.26, 1.7, 11, 47], "Rh from the precursor alone, if its residues can form solids, and its carbon graphite, with no barrier": [0.013, 1.1, 26, 460, 4900, 30000, 100000], "still_changing_in_the_last_cycle": "175 to 225 °C", "C left in broken ligands by its first dose": [5.2, 6.8, 14, 12, 11, 11, 11], "at_125_°C_where_the_cycles_give_no_growth": {"left_on_each_nm2": {"CH3C*": 7.1, "O*": 7.0, "CH*": 0.76, "NO*": 0.43}, "most_limiting_step": "H* + O* → OH*, in the dose and purge of N2O. Its barrier on the bare face is 1.29 eV. Made ten times faster both ways, it raises the growth a few cycles later from 0.03 to 0.065, the most of 31 tried that pile up no residue. Over the last 20 of 200 more cycles the mean growth is 0.066 with that haste, and 0.03 without."}}, "r²SCAN+rVV10": {"outcomes": {"50 to 175 °C": "no growth of Rh, with solid C favoured", "200 to 275 °C": "self-limited growth, with solid C favoured", "300 to 325 °C": "self-limited growth", "350 to 650 °C": "unlimited growth, with solid C favoured"}, "°C": [100, 150, 200, 250, 300, 350, 400], "Rh in a cycle": [0, 0.034, 0.3, 3.0, 4.7, 7.5, 20], "Rh from the precursor alone, with no sink for its carbon": [0, 0.029, 0, 0.042, 0.4, 2.4, 14], "Rh from the precursor alone, if its residues can form solids, and its carbon graphite, with no barrier": [0.0082, 0.077, 3.3, 69, 860, 7000, 40000], "still_changing_in_the_last_cycle": "200 °C", "earlier_cycles_that_did_grow_where_the_last_doesn't,_if_ten_or_more": {"175 °C": 83}, "C left in broken ligands by its first dose": [8.6, 6.2, 9.4, 14, 12, 12, 12], "at_175_°C_where_the_cycles_give_no_growth": {"left_on_each_nm2": {"CH3C*": 6.7, "O*": 3.7, "NO*": 2.0, "N*": 2.0}, "most_limiting_step": "None was confirmed. Making H* + O* → OH* ten times faster both ways raises the growth a few cycles later from 0.15 to 0.35, the most of 31 tried that pile up no residue, but that gain fades. Over the last 20 of 200 more cycles the mean growth is 0.14 with that haste, and 0.12 without. No other step was followed so long."}}, "optB88-vdW": {"outcomes": {"50 to 125 °C": "no growth of Rh, with solid C favoured", "150 to 225 °C": "self-limited growth, with solid C favoured", "250 to 650 °C": "unlimited growth, with solid C favoured"}, "°C": [100, 150, 200, 250, 300, 350, 400], "Rh in a cycle": [0.0066, 0.34, 3.9, 6.7, 26, 150, 510], "Rh from the precursor alone, with no sink for its carbon": [0.021, 0, 0.16, 2.5, 22, 140, 510], "Rh from the precursor alone, if its residues can form solids, and its carbon graphite, with no barrier": [0.02, 2.9, 15, 160, 2500, 26000, 120000], "C left in broken ligands by its first dose": [9.2, 9.7, 15, 12, 11, 10, 10], "at_125_°C_where_the_cycles_give_no_growth": {"left_on_each_nm2": {"O*": 7.9, "CH3C*": 7.3, "CH*": 0.41, "CH3C(O)O*": 0.13}, "most_limiting_step": "C2H2* + O* → CHCHO*, in the dose and purge of N2O. Its barrier on the bare face is 1.52 eV. Made ten times faster both ways, it raises the growth a few cycles later from 0.054 to 0.12, the most of 32 tried that pile up no residue. Over the last 20 of 200 more cycles the mean growth is 0.12 with that haste, and 0.054 without."}}, "RPBE": {"outcomes": {"50 to 275 °C": "no growth of Rh, with solid C favoured", "300 to 325 °C": "self-limited growth, with solid C favoured", "350 to 650 °C": "self-limited growth"}, "°C": [100, 150, 200, 250, 300, 350, 400], "Rh in a cycle": [0, 0, 0, 0.042, 0.3, 1.1, 1.8], "Rh from the precursor alone, with no sink for its carbon": [0.0064, 0, 0, 0, 0, 0, 0], "Rh from the precursor alone, if its residues can form solids, and its carbon graphite, with no barrier": [0.021, 0.55, 3.9, 23, 150, 210, 120], "C left in broken ligands by its first dose": [1.8, 1.8, 2.5, 3.0, 2.8, 2.6, 2.5], "at_275_°C_where_the_cycles_give_no_growth": {"left_on_each_nm2": {"O*": 4.0, "C*": 3.0}, "most_limiting_step": "C* + O* → CO*, in the dose and purge of N2O. Its barrier on the bare face is 1.80 eV. Made ten times faster both ways, it raises the growth a few cycles later from 0.12 to 0.35, the most of 27 tried that pile up no residue. Over the last 20 of 200 more cycles the mean growth is 0.35 with that haste, and 0.12 without."}}, "rev-vdW-DF2, if every adsorbate crowds every other": {"50 to 200 °C": "no growth of Rh, with solid C favoured", "225 °C": "unlimited growth, with solid C favoured", "250 to 275 °C": "self-limited growth", "300 to 400 °C": "no growth of Rh, with solid RhO2 favoured", "425 to 650 °C": "unlimited growth, with solid C favoured"}}, "one_simulated_cycle": {"about": "Cycle 11 of rev-vdW-DF2's simulation at 275 °C, on each nm². Only the largest amounts are given.", "doses": [{"dose": "Rh(acac)(CO)2", "gases_given_off_less_taken_up": {"CO(g)": 16, "H2(g)": 13, "CO2(g)": 5.2, "Rh(acac)(CO)2(g)": -4.9, "C2H2(g)": 0.99, "CH2CO(g)": 0.53, "H2O(g)": 0.42}, "left_after_its_purge": {"CHC*": 2.9, "CH*": 1.8, "C2*": 1.4, "O*": 0.73, "C*": 0.32, "N*": 0.21}}, {"dose": "N2O", "gases_given_off_less_taken_up": {"N2O(g)": -30, "N2(g)": 30, "CO2(g)": 10, "H2O(g)": 2.0, "H2(g)": 0.4, "NO(g)": 0.22, "CO(g)": 0.049}, "left_after_its_purge": {"O*": 7.7, "CN*": 0.39, "NO*": 0.21, "N*": 0.11}}]}, "simulated_window_up_to_400_°C": {"rev-vdW-DF2": "275 °C", "r²SCAN+rVV10": "300 to 325 °C", "optB88-vdW": "none", "RPBE": "350 to 400 °C", "agreement": "The functionals disagree on whether there is one.", "rev-vdW-DF2, if every adsorbate crowds every other": "250 to 275 °C", "rev-vdW-DF2, if the steps whose tops weren't found have no barrier": "275 °C", "what the precursor's own deposition leaves of each window if its carbon can also become graphite with no barrier": {"rev-vdW-DF2": "none", "r²SCAN+rVV10": "none", "RPBE": "none"}, "caveat": "Within rev-vdW-DF2's window, a long dose of the precursor by itself favours solid C. It might go on decomposing on that solid, which the model can't show, so a real window may end far lower.", "solids_within_a_cycle": "At 275 °C rev-vdW-DF2 favours solid C after Rh(acac)(CO)2, by 1.15 eV an atom. The model keeps such atoms on top, for another dose to remove, so a real film may be less pure, or that solid.", "self-limited growth, without the window's other conditions": {"rev-vdW-DF2": "150 to 275 °C", "r²SCAN+rVV10": "200 to 325 °C", "optB88-vdW": "150 to 225 °C", "RPBE": "300 to 400 °C"}}}